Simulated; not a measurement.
{"material": "amorphous Sb₄₄S₅₆", "family": "selector and phase-change alloys", "design": {"base": "S", "second": "Sb", "second_percent": 44, "third": null, "third_percent": 0, "fourth": null, "fourth_percent": 0}, "nominal_atomic_percent": {"S": 56.0, "Sb": 44.0}, "method": "One cell of this glass, which learned potentials quenched from the melt and DFT then relaxed. One cell's values scatter about the glass's. The melts were cooled under a load, which was chosen to bring six trial glasses near their measured densities. So fast a quench leaves more disorder than a real glass has, and the composition may really crystallise or unmix. VASP then calculated the cells in r²SCAN+rVV10 at one k-point, without spin. A cell counts as relaxed if no force is over 0.15 eV/Å. A learned potential proposes how the ions follow a strain or a field, and directions in which it slides are pinned. That can leave one cell's modulus a fifth too high. The moduli are Voigt's averages, an upper bound. Neighbours are counted within 0.4 Å of the sum of their covalent radii but not across four-membered rings, and their means are over the atoms. The mean bond length averages each kind of bond's median. The formation energy is from the elements' crystals and molecules, whose runs had their own cutoff and k-meshes, with no correction. The electrons' responses are plain r²SCAN's. The spectrum is of independent electrons on a finer mesh, with the empty bands raised by HSE06's shift. Tauc's line is fitted where α is 100,000 to 400,000 per cm. The index is at 1550 nm, from that spectrum alone. The index leaves out the defects' absorption, below the Tauc gap or under 0.25 eV in r²SCAN. A nearly gapless cell's index can be a fifth from the others'.", "check_against_measurements": {"summary": "Against measurements on chalcogenide films and glasses, this method's mean error, and its root-mean-square error in a change, were: density 3% low and 4% (32 cases, and 1 with no value); Young's modulus 14% low and 20% (32 cases); index 7% high and 11% (18 cases); dielectric constant κ 4% high and 24% (8 cases, and 2 with no value); Tauc gap 22% low and 29% (27 cases). Over amorphous materials of all sorts, they were 1% high and 2% for 50 bond lengths, and 1% high and 13% for 53 coordination numbers. Between like materials the Tauc gap did no better than predicting no change. There were too few cases to judge dielectric constant κ. No formation energy or thermal conductivity was compared.", "properties": {"density": {"bar": "met", "least_change_taken_as_resolved": "10%"}, "Young's modulus": {"bar": "missed, with an error in a change of 20%, against a bar of 13% and 44% for predicting no change", "least_change_taken_as_resolved": "22%"}, "refractive index": {"bar": "missed, with an error in a change of 11%, against a bar of 3.5% and 22% for predicting no change", "least_change_taken_as_resolved": "13%"}, "mean bond length": {"bar": "missed, with an error in a change of 2.7% among films, against a bar of 2% and 22% for predicting no change", "least_change_taken_as_resolved": "4%"}, "mean coordination number": {"bar": "missed, with an error in a change of 13% (15% among films), against a bar of 10% and 69% for predicting no change", "least_change_taken_as_resolved": "17%"}}, "failed": {"Tauc gap, between like materials": "an error in a change of 29%, against a bar of 9% and 24% for predicting no change"}}, "atoms_in_the_cell": {"S": 56, "Sb": 44}, "density_g_per_cm3": 4.287, "youngs_modulus_gpa": 24.859, "mean_coordination": 2.6, "mean_bond_length_angstrom": 2.533, "formation_energy_ev_per_atom": -0.19, "static_dielectric_constant": 22.841, "refractive_index": 3.05, "tauc_gap_ev": 1.462, "bulk_modulus_gpa": 17.014, "shear_modulus_gpa": 9.892, "electronic_dielectric_constant": 9.162, "hse06_gap_between_levels_at_gamma_ev": 1.194, "failures": [], "structure_from_the_learned_potential": {"cubic_cell_side_angstrom": 13.966, "positions_angstrom": {"S": [[2.317, 2.651, 6.03], [12.638, 10.681, 4.375], [9.961, 7.792, 3.969], [5.402, 11.537, 0.698], [7.793, 13.172, 12.221], [10.566, 4.212, 2.111], [4.83, 3.443, 12.03], [0.426, 3.191, 1.409], [2.856, 9.903, 12.832], [0.948, 0.234, 8.059], [3.559, 2.08, 9.344], [4.981, 8.879, 6.661], [7.121, 12.596, 4.546], [12.049, 7.238, 11.769], [10.391, 4.263, 5.515], [9.652, 1.831, 13.728], [12.56, 13.348, 10.137], [9.43, 12.821, 1.651], [7.482, 4.575, 0.035], [11.504, 3.309, 10.951], [8.635, 6.399, 10.866], [0.757, 9.359, 10.288], [4.599, 5.214, 7.364], [7.955, 2.723, 10.866], [0.873, 4.469, 11.905], [8.057, 1.919, 3.113], [11.086, 10.057, 10.038], [2.237, 11.599, 5.584], [4.433, 0.368, 3.948], [11.775, 9.31, 1.122], [1.047, 13.835, 3.058], [8.908, 10.299, 6.7], [7.822, 4.968, 7.659], [0.69, 6.779, 0.99], [13.842, 5.165, 4.283], [8.142, 13.504, 8.415], [13.439, 11.443, 13.057], [13.47, 10.9, 7.606], [10.298, 7.278, 7.691], [3.786, 11.54, 9.087], [3.838, 6.422, 13.681], [10.551, 1.779, 8.037], [1.777, 6.86, 6.828], [9.451, 7.096, 0.364], [1.134, 10.243, 2.011], [3.704, 6.574, 3.794], [2.178, 0.081, 11.528], [7.493, 10.383, 9.8], [13.254, 4.369, 7.595], [5.938, 2.092, 6.714], [6.612, 8.866, 3.488], [7.153, 5.204, 4.082], [10.638, 13.362, 5.337], [3.391, 1.15, 0.559], [6.437, 8.617, 12.943], [4.866, 3.669, 1.894]], "Sb": [[2.861, 9.43, 8.023], [1.492, 13.396, 13.825], [9.299, 11.433, 4.533], [13.945, 12.559, 5.82], [4.522, 3.654, 5.368], [5.632, 6.014, 2.287], [13.435, 4.932, 13.911], [7.789, 7.351, 5.098], [5.372, 12.701, 12.491], [13.4, 6.526, 6.328], [11.334, 11.862, 8.424], [4.264, 8.92, 4.332], [10.033, 1.373, 10.512], [9.379, 9.03, 1.93], [5.794, 6.172, 12.174], [6.924, 2.319, 13.131], [1.197, 12.472, 9.895], [3.3, 0.75, 7.305], [12.606, 3.275, 5.435], [10.339, 1.747, 2.153], [9.774, 8.218, 12.107], [4.568, 9.17, 0.499], [12.654, 8.194, 9.585], [9.184, 11.6, 13.43], [8.014, 7.277, 8.592], [12.919, 11.451, 1.737], [5.648, 3.323, 8.87], [5.223, 10.234, 10.913], [1.85, 7.799, 11.933], [13.772, 2.302, 11.246], [13.213, 1.359, 0.073], [6.928, 11.462, 7.678], [2.714, 1.822, 2.883], [0.426, 8.983, 4.053], [12.732, 7.126, 2.508], [11.684, 13.05, 12.518], [3.864, 7.337, 9.913], [7.108, 13.774, 2.34], [2.968, 12.308, 3.308], [3.243, 3.776, 13.912], [9.972, 4.383, 13.699], [2.381, 5.154, 8.536], [10.293, 4.699, 7.976], [8.874, 0.821, 6.439]]}}, "structure_relaxed_by_dft": {"cubic_cell_side_angstrom": 14.045, "positions_angstrom": {"S": [[2.514, 2.534, 6.073], [12.815, 10.495, 4.282], [10.201, 7.819, 4.056], [5.578, 11.421, 0.812], [7.795, 13.262, 12.503], [10.48, 4.325, 2.15], [4.842, 3.475, 12.129], [0.235, 2.953, 1.31], [3.052, 9.858, 12.907], [1.062, 0.189, 7.832], [3.705, 1.916, 9.407], [5.088, 8.859, 6.726], [7.053, 12.794, 4.725], [12.23, 7.297, 11.894], [10.528, 4.474, 5.629], [9.638, 1.923, 13.863], [12.525, 13.734, 9.483], [9.262, 13.156, 1.957], [7.491, 4.664, 0.012], [11.335, 3.329, 11.041], [8.822, 6.626, 11.047], [0.924, 9.362, 10.331], [4.608, 5.148, 7.292], [7.876, 2.739, 10.966], [0.774, 4.29, 11.908], [7.845, 2.128, 3.119], [11.552, 10.266, 10.405], [2.136, 11.512, 5.52], [4.615, 0.784, 4.024], [11.998, 9.362, 1.085], [1.058, 14.006, 3.096], [8.792, 10.331, 6.635], [7.966, 5.113, 7.896], [0.834, 6.515, 1.006], [13.934, 5.232, 4.382], [8.14, 13.569, 8.422], [13.446, 11.614, 13.101], [13.357, 10.819, 7.56], [10.342, 7.533, 7.819], [3.912, 11.46, 9.294], [4.014, 6.459, 13.668], [10.195, 2.085, 8.104], [1.768, 6.96, 6.848], [9.663, 7.19, 0.388], [1.306, 10.662, 1.792], [3.832, 6.703, 3.831], [1.831, 0.149, 11.372], [7.619, 10.56, 9.876], [13.42, 4.1, 7.695], [6.135, 2.077, 6.87], [6.791, 8.994, 3.53], [7.273, 5.331, 4.072], [10.682, 13.312, 5.553], [3.446, 1.227, 0.53], [6.625, 8.549, 13.034], [4.898, 3.814, 1.904]], "Sb": [[2.943, 9.475, 8.146], [1.215, 13.413, 13.64], [9.215, 11.595, 4.512], [13.897, 12.424, 5.755], [4.716, 3.386, 5.295], [5.732, 6.129, 2.316], [13.5, 4.777, 13.964], [7.957, 7.457, 5.136], [5.409, 12.6, 12.734], [13.44, 6.833, 6.243], [11.249, 11.818, 8.48], [4.446, 9.027, 4.392], [9.925, 1.379, 10.5], [9.677, 9.071, 2.023], [6.002, 6.162, 12.21], [6.929, 2.34, 13.237], [0.765, 12.654, 9.727], [3.475, 0.606, 7.333], [12.702, 3.3, 5.59], [10.161, 1.835, 2.274], [10.047, 8.427, 12.269], [4.726, 9.035, 0.503], [12.82, 8.251, 9.683], [9.198, 11.81, 13.911], [8.093, 7.432, 8.768], [13.032, 11.505, 1.821], [5.635, 3.396, 8.925], [5.371, 10.211, 10.984], [2.048, 7.78, 11.941], [13.603, 2.241, 11.18], [12.924, 1.141, 13.871], [6.889, 11.5, 7.712], [2.703, 1.881, 2.806], [0.499, 8.689, 4.23], [12.993, 6.926, 2.54], [11.405, 12.874, 12.363], [4.022, 7.347, 9.882], [6.776, 14.042, 2.542], [2.701, 12.205, 3.192], [3.272, 3.785, 14.013], [10.013, 4.461, 13.802], [2.401, 5.226, 8.475], [10.481, 4.905, 8.075], [8.804, 0.803, 6.438]]}}, "run_times": ["melt and quench on a learned NEP in LAMMPS, and an anneal on PET-MAD-S 1.6, 6 runs (100 atoms): 1,103 to 1,231 s each on 4 vCPUs (AMD EPYC).", "r²SCAN+rVV10 relaxation in VASP, 6 runs (100 atoms): 849 to 1,474 s each on 16 vCPUs (AMD EPYC).", "r²SCAN response to a field in VASP, 3 runs (100 atoms): 800 to 1,386 s each on 16 vCPUs (AMD EPYC, Intel Xeon).", "r²SCAN+rVV10 force constants in VASP, 3 runs (100 atoms): 394 to 613 s each on 16 vCPUs (AMD EPYC, Intel Xeon).", "r²SCAN+rVV10 elastic constants in VASP, 6 runs (100 atoms): 639 to 1,072 s each on 16 vCPUs (AMD EPYC, Intel Xeon).", "HSE06 levels in VASP, 4 runs (100 atoms): 125 to 227 s each on 16 vCPUs (AMD EPYC, Intel Xeon).", "r²SCAN optical spectrum in VASP, 4 runs (100 atoms): 391 to 460 s each on 16 vCPUs (AMD EPYC, Intel Xeon).", "r²SCAN response to a field in VASP, with no result: 102 s on 16 vCPUs (AMD EPYC)."]}